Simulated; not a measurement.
{"formula": "CeTe", "space_group": "Fm-3m", "property": "band gap", "method": {"name": "HSE06, without phonons or spin–orbit coupling", "program": "dft", "known_error": "In our tests HSE06 left no gap in two magnets that are measured to have one of about 1 eV or more."}, "notes": ["The calculation keeps the crystal's symmetry, so it could miss a gap that needs orbitals or charges to order, or atoms to pair.", "The remaining notes are on the crystal's structure and ground state.", "r²SCAN leaves the 4f electron of trivalent Ce at the Fermi level, which can make an insulator a metal. A partly filled 4f shell has several states in r²SCAN, and a calculation can end in one that is up to 0.1 eV per atom above the lowest.", "r²SCAN+rVV10 can give a metal moments that are too large, or that the real one lacks, and can choose the wrong order."], "caution": "Some of these results are doubtful; see the notes after them.", "values": {"band_gap_eV": 0.0}, "structure": {"cell": {"a": 6.407}, "sites": [["Ce", "4a", 0, 0, 0], ["Te", "4b", 0.5, 0.5, 0.5]], "relaxed_in": "r²SCAN+rVV10", "starting_structure": "a measured one from the Crystallography Open Database"}, "ground_state": {"method": "r²SCAN+rVV10", "program": "dft", "energy_above_hull_meV_per_atom": 0, "band_gap_eV": 0.0, "band_gap_with_spin_orbit_eV": 0.0, "magnetic_order": "ferromagnetic"}, "notes_on_the_results": {"notes": ["Neither spin has a gap at the Fermi level in HSE06.", "HSE06's state is the lower of two that were found with the d or f orbitals filled differently, by 426 meV per atom.", "The remaining notes are on the crystal's structure and ground state.", "A distortion to a lower symmetry strains the crystal by up to 0.3%, which is averaged out in the structure that is given.", "Spin–orbit coupling takes the ground state's density of states at the Fermi level from 1.01 to 1.99 per eV per atom. So large a change may come from a sharp peak, and is then unreliable."]}, "run_times": {"this_property": ["HSE06 single point with band energies, 2 runs (2 atoms, 6×6×6 k-mesh, bands at 10 k-points, spin-polarised): 91 s to 1.9 min each on 16 vCPUs (AMD EPYC).", "PBEsol+U single point, 2 runs (2 atoms, 75 k-points, spin-polarised): 3 to 4 s each on 4 vCPUs (AMD EPYC).", "PBEsol+U search for the lowest filling of the orbitals (2 atoms, 75 k-points, spin-polarised, light settings): 8 s on 4 vCPUs (AMD EPYC).", "Together these used 55 vCPU-minutes."]}}